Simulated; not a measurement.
{"material": "amorphous Al₆₂Si₃₁Ta₇ oxide", "family": "silicate, aluminate and oxynitride glasses", "design": {"Al": 62, "Mg": 0, "Sr": 0, "La": 0, "Y": 0, "Sc": 0, "Ta": 7, "Ti": 0, "nitrogen": 0}, "nominal_atomic_percent": {"Al": 22.75, "Si": 11.38, "Ta": 2.57, "O": 63.3}, "method": "A learned potential (a NEP fitted to r²SCAN) cooled 16 melts of about 402 atoms from 3503 K at 7 K/ps in LAMMPS. Anions were kept from pairing in the melts, and any percentage of N in the name is of the anions. The densities and neighbours are the potential's, at 300 K, over the 16 that stayed amorphous. The mean coordination counts the anions around a cation, which lie within 2.4 Å of Al, 2.1 Å of Si and 2.6 Å of Ta. The neighbours are counted in the same way. The rest are means over small cells, which the potential quenched faster. r²SCAN in the DFT code relaxed the atoms without spin, in a cell whose volume the potential had set, and HSE06 was run on the result. A gap lies between a cell's highest filled and lowest empty levels at Γ, so tail and defect states count. The formation energy is from the elements' crystals and O₂ and N₂ molecules, with no correction. The quench is many orders of magnitude faster than any real melt's, and the glass has no hydrogen or pores, so a deposited film may be denser or lighter. This composition may crystallise or unmix when it is really melted.", "check_against_measurements": {"summary": "This method's density was compared with 56 measurements on bulk silicate, aluminate and oxynitride glasses, of which 23 were new after the potential's last refit. It was 4% low on average and 11% low at worst, in the only glass with Ta, and a change between two glasses was off by 3.7% (root mean square). Only one glass had Ti, and every one with nitrogen also had Mg, Sr, Sc, Y or La. The number density is the same quantity over the known mean mass, so it has the same errors. No deposited film was compared, and nor was any gap, formation energy or coordination number.", "properties": {"density": {"bar": "met", "least_change_taken_as_resolved": "8%"}, "number density": {"bar": "met", "least_change_taken_as_resolved": "8%"}}}, "density_g_per_cm3": {"mean": 3.077, "standard_error": 0.016}, "atoms_per_nm3": {"mean": 76.853, "standard_error": 0.35}, "mean_coordination": {"mean": 4.333, "standard_error": 0.01}, "formation_energy_ev_per_atom": {"mean": -3.028, "standard_error": 0.005}, "r2scan_gap_ev": {"mean": 4.357, "standard_error": 0.199}, "hse06_gap_ev": {"mean": 5.503, "standard_error": 0.177}, "each_glass_density_g_per_cm3": [3.022, 3.209, 3.082, 3.074, 3.062, 3.002, 3.17, 3.068, 3.037, 3.055, 3.098, 3.098, 2.979, 3.075, 3.184, 3.011], "neighbours": {"Al": {"O": {"number": 4.387, "distance_angstrom": 1.819}}, "Si": {"O": {"number": 4.008, "distance_angstrom": 1.632}}, "Ta": {"O": {"number": 5.297, "distance_angstrom": 1.979}}}, "small_cells": {"asked": 6, "relaxed": 6, "with_hse06": 6, "whose_relaxation_ended_early": 0, "with_crystalline_order": 0}, "run_times": ["a learned potential's quench at 7 K/ps in LAMMPS, 4 melts to a run, 4 runs (398 to 403 atoms): 2,643 to 5,049 s each on 4 vCPUs (AMD EPYC, Intel Xeon).", "a learned potential's quench of 6 small cells in LAMMPS (79 atoms): 306 s on 4 vCPUs (AMD EPYC).", "r²SCAN relaxation, 6 runs (79 atoms): 18 to 48 s each on 16 vCPUs (AMD EPYC).", "r²SCAN single point, 6 runs (79 atoms): 6 to 20 s each on 16 vCPUs (AMD EPYC, Intel Xeon).", "HSE06 single point, 6 runs (79 atoms): 11 to 34 s each on 16 vCPUs (AMD EPYC, Intel Xeon)."]}